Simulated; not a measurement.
{"formula": "NiTi2S4", "space_group": "C2/m", "property": "electron–phonon coupling and superconductivity", "method": {"name": "An attempt at harmonic phonons and their coupling to the electrons by linear response in r²SCAN, without spin–orbit coupling, and then at the isotropic Eliashberg equations, with an assumed μ* of 0.13, the conventional value (arXiv:cond-mat/9604124), which we take at the phonons' root mean square energy", "program": "dft", "known_error": "In our tests on 39 superconductors it gave 0.3 to 5.5 times the measured transition temperature, and typically 1.3 times, on 20 its λ was typically 1.5 times the value inferred from experiment, and a few metals that hardly superconduct, or don't, got transitions of up to 12 K."}, "notes": ["The remaining notes are on the crystal's structure and ground state.", "The crystal lies 8 meV per atom above another structure of this formula, one built by analogy with a form of NiZr₂S₄, in space group Cm.", "A real form can lie above another if it is made at high pressure or temperature. DFT can also misrank two forms, as r²SCAN puts rutile above anatase, and hcp Co above bcc.", "Without a U, r²SCAN can turn an insulating sulfide or selenide with moments into a metal, as r²SCAN did GaV₄S₈ in our tests, though most such metals had no gap in HSE06 either.", "r²SCAN can give a metal moments that are too large, or that the real one lacks, and can choose the wrong order."], "caution": "Some of these results are doubtful; see the notes after them.", "structure": {"cell": {"a": 12.758, "b": 3.412, "c": 5.901, "beta": 117.48}, "sites": [["Ni", "2a", 0, 0, 0], ["Ti", "4i", 0.2575, 0, 0.2642], ["S", "4i", 0.1201, 0, 0.447], ["S", "4i", 0.3757, 0, 0.0382]], "relaxed_in": "r²SCAN", "starting_structure": "a calculated one from the Materials Project"}, "values": {"electron_phonon_coupling_lambda": null, "superconducting_temperature_K": null}, "ground_state": {"method": "r²SCAN", "program": "dft", "energy_above_hull_meV_per_atom": 8, "magnetic_order": "ferrimagnetic"}, "notes_on_the_results": {"notes": ["No value is given. The ground state has moments, which a run in PBEsol didn't keep, and this calculation is of the crystal without them.", "The run's numbers follow all the same. They may be far off.", "The DFT code relaxed the crystal again in r²SCAN, where its volume is 1.6% smaller. Linear response gave its harmonic phonons and their coupling to the electrons, on a mesh that stands for a supercell 11 Å wide. The electrons' smearing of 0.4 eV, with which the phonons were calculated, can hide a weak charge-density wave. For the sums over the Fermi surface, the phonons and their coupling were interpolated onto a much denser mesh.", "Coupling: λ = 0.22, with 0.21 states per eV per atom at r²SCAN's Fermi level. The density of states is averaged over much less than 0.1 eV, and a mean over that range differs from it. The phonons that couple have a logarithmic mean of 18.5 meV and a root mean square of 24.2 meV, so λ⟨ω²⟩ = 129 meV². That product goes inversely as the mass of the atoms that move, so it weighs light atoms most, and compares the strength of scattering only between crystals of like masses. The highest phonon is 50.1 meV.", "Phonons under 15.9 meV give half of λ. By wavevector, the 25% of the zone that couples most strongly gives half. The three lowest of the 21 branches give 48%. By the atoms that move, Ni gives 0.09, Ti gives 0.05 and S gives 0.08.", "Transition: the isotropic Eliashberg equations give none down to 0.1 K with an assumed repulsion of μ* = 0.13, or even 0.10.", "The coupling makes the electrons 1 + λ = 1.22 times as heavy, and with that their heat capacity over the temperature is γ = 4.25 mJ/(mol K²) per formula unit. The bands alone give a plasma energy of E = 1.8 eV and a Fermi speed of v = 0.31 × 10⁶ m/s, in the mean over directions. With no isotropic transition, no gap, penetration depth or coherence length is given.", "With an eighth of the points on the mesh for the Fermi surface, λ comes out 3% lower. The full mesh's density of states is within 3% of the converged one. The phonons' own mesh wasn't refined. At q = (0, 0, 0.5), q = (0.5, 0.5, 0) and q = (1, 0, −0.5) in the reciprocal axes of the cell that is given, where a distortion would double the primitive cell, the phonons are merely interpolated, so an instability there could be missed."]}, "run_times": {"this_property": ["r²SCAN single point (7 atoms, 80 k-points): 6 s on 4 vCPUs (Intel Xeon).", "r²SCAN single point (7 atoms, 972 k-points): 15 s on 16 vCPUs (Intel Xeon).", "r²SCAN relaxation (7 atoms, 384 k-points, 6 steps): 13 s on 16 vCPUs (AMD EPYC).", "r²SCAN DFPT electron–phonon coupling with its ground state, Boltzmann resistivity and Eliashberg equations (7 atoms, 324 k-points, 12-point q-mesh, 6,144-point fine k- and q-mesh): 21 min on 60 vCPUs (AMD EPYC).", "Together these used 22 vCPU-hours."]}}